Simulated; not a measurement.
{"title": "HF breaking the Si–O back bond of (*O)₃SiF, on α-cristobalite SiO₂(101) with 4.9 F per nm²", "sort": "cleavage of a back bond", "process": "chemical etching, by neutral molecules or atoms in a vacuum, with no ions, light or solvent", "equation": "(*O)₃SiF + HF(g) → (*O)₂SiF₂ + *OH", "notation": "A star marks an atom that is bound to the rest of the solid, a dot a dangling bond, and (g) one molecule or atom in the gas.", "surface": "α-cristobalite SiO₂(101) with 4.9 F per nm².", "molecules": ["HF, hydrogen fluoride"], "series": [{"series": "A molecule breaks one of a surface atom's bonds (the proton's relay: none; the surface: α-cristobalite SiO₂(101) with 4.9 F per nm²; the site: 1; the bond: to *O (a back bond); the atom's end groups: F; the atom's bonds to the solid: 3)", "what_changes": "the etchant", "here": "HF"}, {"series": "A molecule breaks one of a surface atom's bonds (the etchant: HF; the surface: α-cristobalite SiO₂(101) with 4.9 F per nm²; the site: 1; the bond: to *O (a back bond); the atom's end groups: F; the atom's bonds to the solid: 3)", "what_changes": "the proton's relay", "here": "none"}, {"series": "A molecule breaks one of a surface atom's bonds (the etchant: HF; the proton's relay: none; the atom's end groups: F; the atom's bonds to the solid: 3; the kind of bond: one to the solid)", "what_changes": "the surface and its site, and where an atom has unlike bonds the one that breaks", "here": "α-cristobalite SiO₂(101) with 4.9 F per nm²; site 1; (*O)₃SiF; bond to *O (a back bond)"}, {"series": "A molecule breaks one of a surface atom's bonds (the etchant: HF; the proton's relay: none; the surface: α-cristobalite SiO₂(101) with 4.9 F per nm²; the site: 1; the atom's end groups at first: F; the kind of bond: one to the solid; the earlier steps' gas: HF)", "what_changes": "the number of earlier steps on that atom", "here": "0, (*O)₃SiF, bond to *O (a back bond)"}, {"series": "A molecule breaks one of a surface atom's bonds (the etchant: HX; the proton's relay: none; the surface: α-cristobalite SiO₂(101) with 4.9 X per nm²; the site: 1; the bond: to *O (a back bond); the atom's end groups: X; the atom's bonds to the solid: 3)", "what_changes": "the halogen X", "here": "F"}], "method": {"slab": "The slab was cut from the bulk crystal, with two sheets of tetrahedra. Its lowest layers are held at the bulk's places, and their cut bonds are capped with H. Its top was annealed with the learned potential PET-MAD-S 1.6, and r²SCAN+rVV10 then chose among several forms. For this record DFT relaxed all but the 40 held atoms of the slab's 104 (Si₃₂H₈O₅₆F₈), in a periodic cell of 12.86 by 12.86 Å at 99° (1.63 nm²) that is 22.5 Å high. The cell's sides and the held atoms' places were set beforehand, with our DFT code, another plane-wave PAW code.", "dft": "Plane-wave PAW DFT in VASP 6.6.1, with a cutoff of 500 eV, the Γ point alone, Gaussian smearing of 0.01 eV and a dipole correction. Each gas is one molecule in a box, at the same cutoff. The PAW datasets are VASP's F_GW_new, H_GW, O_GW_new and Si, whose projectors are applied in real space on slabs. Structures were converged on r²SCAN+rVV10's own forces, to 0.03 eV/Å unless a doubt says otherwise, by our optimiser, in which a learned potential only chooses the next point. Each energy is then a single point from a fresh start, with its total moment held at a whole number. Where a closed shell on a slab had orbitals that polarise easily, or a narrow gap, a start with opposed moments was tried too, and a triplet if that won, if the gap was narrow or, in r²SCAN+rVV10, if one atom had filled and empty levels close together. A molecule with a small gap was tried at other total moments. Other methods began from r²SCAN+rVV10's moments, and on a slab kept an open shell's total. The lowest state is given, and that search can miss a lower one. The values in HSE06-D3(BJ), rev-vdW-DF2 and RPBE are such single points on r²SCAN+rVV10's structures, and not those methods' own minima or saddles. RPBE has no dispersion term, so can put a state that dispersion binds, as it does a large adsorbed molecule, far too high. Short launches in RPBE start each run, seed its spins, and print the charges of r²SCAN+rVV10's orbitals, which they then hold still. Their energies and forces, of which VASP can warn, aren't used. HSE06's exact exchange is on VASP's coarser grid (PRECFOCK = Fast), which by an estimate puts about 1% of such cases off by 0.02 to 0.05 eV, or over 10% of a small value.", "search": "Paths were searched with the potential PET-MAD (PET-MAD-S 1.6, learned from r²SCAN without spin), with D3(BJ) added. From 3 choices of reacting atoms it relaxed 101 poses with the bonds half made, tried to climb from 7 of them to saddles, and drove the bonds from 10 other starts, and found 17 paths, repeats included. 4 of the lowest paths were then tried in DFT. The record gives one that runs downhill from the gas if there is one, and otherwise the lowest, preferring those without side reactions. Each saddle has a negative curvature in DFT, and was followed down on both sides. A lower path, or another reaction altogether, may exist. Any barrier between the gas and the path's start wasn't searched for in DFT. Beside those counts, a second search from 26 new starts, with another learned potential, offered DFT two further paths. The path that is given came from it. The lowest product was also sought by a second search, from new starts.", "clusters": "A value “on a cluster” is the slab's in HSE06-D3(BJ), plus the named method's less HSE06-D3(BJ)'s on H6F2O3Si2, which is cut from each structure around the reacting atoms, with H on its 5 cut bonds. A gas is its own cluster. Those runs are PySCF's, all-electron and scalar-relativistic (X2C), with density fitting and no counterpoise correction. The functionals are in x2c-TZVPPall with added diffuse functions, and the VV10 and rVV10 terms are evaluated on densities that were converged without them. CCSD(T) is on restricted Hartree–Fock orbitals in x2c-TZVPPall, with a frozen core, and without the empty natural orbitals that MP2 and HSE06 hardly fill. MP2 adds those orbitals and the step to x2c-QZVPPall with diffuse functions, without extrapolating. Whatever the cluster leaves out, such as most of a molecule's binding by dispersion, stays the hybrid's. As a test of the cut, the change from r²SCAN+rVV10 to HSE06-D3(BJ) in the barrier differs by 0.05 eV between cluster and slab, or 4% of that value. In six steps of deposition, ωB97M-V's values on a cluster lay a mean 0.07 eV (6%) from its values on the whole slab in our DFT code, mostly binding more, and 0.19 eV (25%) for one adsorption.", "zero_point_terms": "They are harmonic, from the vibrations of 8 atoms at and around the reacting bonds, with all the others held. DFT's are from central differences of 0.03 Å, which soften the turning of an X–H, so that a free H₂'s or HF's reads up to about 200i cm⁻¹. "}, "known_errors": ["Where 17 saddles from the same search were set against experiments, mostly for small molecules on silicon and metals, r²SCAN+rVV10's energy from the gas was off by 0.38 eV on average (70% of their mean size), and too low in 16. Against seven measured activation energies of eliminations from silanes, halodisilanes and germanes in the gas, r²SCAN+rVV10 with zero-point terms was off by 0.18 eV on average (8%), and missed our mark on the changes between like reactions (0.28 eV off, or about 100% of their mean size). On those molecules ωB97M-V (7%) and CCSD(T) (5%) met our marks. The highest step of one atom's removal didn't predict the measured activation energies of eight whole etches of Si and SiO₂, and missed our mark. Three of those, all by halogens or their atoms, had a stage for which no path to a stable product was found, and the other five were off by 0.8 eV on average (about 80%). These checks, and any counts of repeated searches, are from calculations in our DFT code, another code. The quickest 26 of 28 steps that were searched afresh in both codes had the same sort of outcome, though in one a search found only a part of the path. Their r²SCAN+rVV10 barriers and other energies differed by a mean 0.018 eV (under 2%), and by at most 0.05 eV but for two reaction energies (0.13 and 0.28 eV), whose searches probably found different products. The other 2 weren't compared.", "In a random 44 steps with a whole barrier, a harder search from another seed moved that by a mean 0.04 eV (3%), and lowered no highest saddle by over 0.05 eV, but in two it found only a barrier 0.3 or 0.5 eV (5 or 48%) higher. Of eight with a partial or stray path, it lowered one by 1.05 eV (75% of those barriers' mean). Of 11 with no barrier, it gave a saddle in one. ", "Energies are electronic ones, extrapolated to no smearing, with no zero-point, thermal or entropy terms and no spin–orbit coupling. They hold for this slab and coverage, and the slab's size wasn't varied for this case."], "reacting_bonds": {"mechanism_searched": "The reacting Si atom gains F, and the O atom from which it parts gains H.", "site_and_mechanism": "directly", "bonds_to_form": ["Si81–F105", "O85–H106"], "bonds_to_break": ["F105–H106", "Si81–O85"]}, "outcome": "One saddle was found on the path.", "values": [{"quantity": "barrier", "definition": "The energy of the saddle less that of the adsorbed complex. The path itself starts 0.07 eV above the latter, and no barrier between those two was calculated.", "eV": {"r²SCAN+rVV10": 1.17, "CCSD(T) on a cluster": 1.35, "HSE06-D3(BJ)": 1.21, "rev-vdW-DF2": 1.09, "RPBE": 1.19, "ωB97M-V on a cluster": 1.24}, "agreement": "The slab's 3 methods with dispersion span 0.12 eV, or 10% of r²SCAN+rVV10's value.", "zero_point_term_to_add_eV": {"r²SCAN+rVV10": -0.06}}, {"quantity": "saddle's energy from the gas", "definition": "The energy of the saddle less that of the reactants apart. It's negative where the saddle lies below the gas's level.", "eV": {"r²SCAN+rVV10": 0.9, "CCSD(T) on a cluster": 1.19, "HSE06-D3(BJ)": 1.05, "rev-vdW-DF2": 0.9, "RPBE": 1.28, "ωB97M-V on a cluster": 1.06}, "agreement": "The slab's 3 methods with dispersion agree on the sign, and span 0.15 eV, or 17% of r²SCAN+rVV10's value. RPBE, without dispersion, has the same sign as r²SCAN+rVV10.", "zero_point_term_to_add_eV": {"r²SCAN+rVV10": 0.01}}, {"quantity": "reverse barrier", "definition": "The energy of the saddle less that of the path's end.", "eV": {"r²SCAN+rVV10": 0.87, "CCSD(T) on a cluster": 0.99, "HSE06-D3(BJ)": 0.86, "rev-vdW-DF2": 0.7, "RPBE": 0.62, "ωB97M-V on a cluster": 0.91}, "agreement": "The slab's 3 methods with dispersion span 0.17 eV, or 20% of r²SCAN+rVV10's value.", "zero_point_term_to_add_eV": {"r²SCAN+rVV10": -0.1}}, {"quantity": "largest rise", "definition": "Each method's own largest rise from one state to a later one, between the reactants and the products, among the states that it calculated. In r²SCAN+rVV10 it's from the adsorbed complex to the saddle.", "eV": {"r²SCAN+rVV10": 1.17, "CCSD(T) on a cluster": 1.35, "HSE06-D3(BJ)": 1.21, "rev-vdW-DF2": 1.09, "RPBE": 1.28, "ωB97M-V on a cluster": 1.24}, "agreement": "The slab's 3 methods with dispersion span 0.12 eV, or 10% of r²SCAN+rVV10's value.", "zero_point_term_to_add_eV": {"r²SCAN+rVV10": -0.06}}, {"quantity": "adsorption energy", "definition": "The energy of the adsorbed complex less that of the reactants apart. It's negative where the gas binds, before it reacts. Only places near the reacting sites were searched.", "eV": {"r²SCAN+rVV10": -0.27, "CCSD(T) on a cluster": -0.16, "HSE06-D3(BJ)": -0.16, "rev-vdW-DF2": -0.19, "RPBE": 0.09, "ωB97M-V on a cluster": -0.18}, "agreement": "The slab's 3 methods with dispersion agree on the sign, and span 0.11 eV, or 41% of r²SCAN+rVV10's value. RPBE, without dispersion, has the opposite sign to r²SCAN+rVV10.", "zero_point_term_to_add_eV": {"r²SCAN+rVV10": 0.06}}, {"quantity": "reaction energy", "definition": "The energy of the path's end less that of the reactants apart. It's negative where the step releases energy. The product is the minimum in which this path ends, and may not be the lowest.", "eV": {"r²SCAN+rVV10": 0.03, "CCSD(T) on a cluster": 0.2, "HSE06-D3(BJ)": 0.19, "rev-vdW-DF2": 0.2, "RPBE": 0.66, "ωB97M-V on a cluster": 0.14}, "agreement": "The slab's 3 methods with dispersion agree on the sign, and span 0.17 eV.", "zero_point_term_to_add_eV": {"r²SCAN+rVV10": 0.1}}, {"quantity": "reaction energy to the lowest product found", "definition": "The same equation's energy, to the lowest product of a separate search over sites and conformers, which a learned potential proposed and DFT relaxed. No path to that product was calculated. This case's series take this value. Its route or site: directly. In it O57 is bonded to H106 and Si53; Si81 is bonded to F101, F105, O78 and O85; F105 is bonded to Si81; H106 is bonded to O57.", "eV": {"r²SCAN+rVV10": -0.4, "HSE06-D3(BJ)": -0.25, "rev-vdW-DF2": -0.3, "RPBE": -0.03}, "agreement": "The slab's 3 methods with dispersion agree on the sign, and span 0.15 eV, or 38% of r²SCAN+rVV10's value."}], "rate_constants": {"about": "log₁₀ of rates in s⁻¹ over one saddle at one site, by harmonic transition-state theory. Each takes its method's energies, and r²SCAN+rVV10's quantum vibrations of the atoms that the zero-point terms cover, with those under 50 cm⁻¹ raised to that. The spread is that of the methods with dispersion. It isn't the whole error, since tunnelling, other paths, anharmonic motion and the other atoms' entropy are left out. None is given where a barrier is too low for the theory, or from a molecule that the method binds by under 3kT. They haven't been checked against measurements, and aren't rates of growth or etching.", "tables": [{"of": "From the gas over the saddle. It's for a free site and an ideal gas at 1 Torr, and holds while adsorbed molecules mostly desorb again. None is given where they would mostly fill the site.", "rates": [{"celsius": 25, "log10_per_second": {"r²SCAN+rVV10": -12.4, "CCSD(T) on a cluster": -17.2, "HSE06-D3(BJ)": -14.9, "rev-vdW-DF2": -12.3, "RPBE": -18.9, "ωB97M-V on a cluster": -15.0}, "spread_in_decades": 4.9}, {"celsius": 250, "log10_per_second": {"r²SCAN+rVV10": -6.0, "CCSD(T) on a cluster": -8.8, "HSE06-D3(BJ)": -7.5, "rev-vdW-DF2": -6.0, "RPBE": -9.7, "ωB97M-V on a cluster": -7.5}, "spread_in_decades": 2.8}, {"celsius": 600, "log10_per_second": {"r²SCAN+rVV10": -2.5, "CCSD(T) on a cluster": -4.2, "HSE06-D3(BJ)": -3.4, "rev-vdW-DF2": -2.5, "RPBE": -4.8, "ωB97M-V on a cluster": -3.5}, "spread_in_decades": 1.7}]}, {"of": "From the adsorbed complex over the saddle. The molecule can desorb instead, so this doesn't rank gases by how readily they react.", "rates": [{"celsius": 25, "log10_per_second": {"r²SCAN+rVV10": -6.8, "CCSD(T) on a cluster": -9.8, "HSE06-D3(BJ)": -7.5, "rev-vdW-DF2": -5.4, "RPBE": null, "ωB97M-V on a cluster": -7.9}, "spread_in_decades": 4.4}, {"celsius": 250, "log10_per_second": {"r²SCAN+rVV10": 1.1, "CCSD(T) on a cluster": null, "HSE06-D3(BJ)": null, "rev-vdW-DF2": null, "RPBE": null, "ωB97M-V on a cluster": null}}]}, {"of": "Backwards from the path's end over the saddle.", "rates": [{"celsius": 25, "log10_per_second": {"r²SCAN+rVV10": -0.6, "CCSD(T) on a cluster": -2.5, "HSE06-D3(BJ)": -0.3, "rev-vdW-DF2": 2.3, "RPBE": 3.6, "ωB97M-V on a cluster": -1.3}, "spread_in_decades": 4.8}, {"celsius": 250, "log10_per_second": {"r²SCAN+rVV10": 5.1, "CCSD(T) on a cluster": 4.0, "HSE06-D3(BJ)": 5.2, "rev-vdW-DF2": 6.7, "RPBE": 7.5, "ωB97M-V on a cluster": 4.7}, "spread_in_decades": 2.7}, {"celsius": 600, "log10_per_second": {"r²SCAN+rVV10": 8.1, "CCSD(T) on a cluster": 7.4, "HSE06-D3(BJ)": 8.2, "rev-vdW-DF2": 9.1, "RPBE": 9.5, "ωB97M-V on a cluster": 7.8}, "spread_in_decades": 1.7}]}]}, "states": {"about": "All of these are r²SCAN+rVV10's, unless a key names another method. An atom's number is its place in the cell, and a bonded neighbour is any atom within about 1.3 times the sum of the covalent radii, which at a saddle can be a mere contact. Energies count from the surface before the step, with any arriving gas far away. An imaginary wavenumber is from DFT's curvature along a direction that the optimiser's model gave, so its size is roughly a lower limit. Stiff vibrations are the harmonic ones above 1300 cm⁻¹, of the atoms around the reacting bonds alone. A slab's gap and edges are those of the whole thin slab at its k-points, surface states and underside included, so they aren't the material's own. Where a molecule has no bound empty level, its LUMO is a state of its box. The dipole is the whole cell's, and is positive where its positive end is on top. Bader's charges are from VASP's smooth valence density, in basins that critic2 found, and in tests lay up to 0.23 e from those of our DFT code (about 6% of Si's, and 10% of H's). ", "in_order": [{"state": "the surface before the step", "is": "a minimum", "lengths_Å": {"Si81–O85": 1.61}, "bonded_neighbours_Å": {"Si81": "F101 1.57, O85 1.61, O78 1.61, O57 1.62", "O85": "Si81 1.61, Si61 1.61"}, "bader_charges_e": {"Si81": 3.26, "O85": -1.61}, "gap_eV": {"r²SCAN+rVV10": 7.07, "HSE06-D3(BJ)": 8.23}, "band_edges_from_the_vacuum_eV": {"r²SCAN+rVV10": {"highest_filled": -9.39, "lowest_empty": -2.33}, "HSE06-D3(BJ)": {"highest_filled": -10.3, "lowest_empty": -2.07}}, "dipole_e_Å": -1.08, "angles_deg": {"Si81–O85–Si61": 140}}, {"state": "the arriving gas", "is": "a molecule of HF", "lengths_Å": {"F105–H106": 0.92}, "stiff_vibrations_per_cm": [4055], "bonded_neighbours_Å": {"F105": "H106 0.92", "H106": "F105 0.92"}, "bader_charges_e": {"F105": -0.77, "H106": 0.77}, "homo_lumo_gap_eV": {"r²SCAN+rVV10": 9.72, "HSE06-D3(BJ)": 10.73}}, {"state": "the adsorbed complex", "is": "a minimum off the path, the lowest that was found with the gas whole, which may lie at another site", "energy_eV": -0.27, "lengths_Å": {"F105–H106": 0.93, "H106–O86": 1.94, "H106–Si62": 2.85}, "stiff_vibrations_per_cm": [3826], "bonded_neighbours_Å": {"Si62": "O66 1.61, O71 1.61, O46 1.61, O86 1.63", "O86": "Si82 1.62, Si62 1.63", "F105": "H106 0.93", "H106": "F105 0.93"}, "bader_charges_e": {"Si62": 3.25, "O86": -1.62, "F105": -0.77, "H106": 0.76, "sum over the atoms from the gas": -0.02}, "gap_eV": {"r²SCAN+rVV10": 7.05, "HSE06-D3(BJ)": 8.23}, "dipole_e_Å": -1.19}, {"state": "the path's start", "is": "a minimum", "energy_eV": -0.2, "lengths_Å": {"Si81–F105": 3.43, "O85–H106": 1.94, "F105–H106": 0.93, "Si81–O85": 1.62}}, {"state": "the saddle", "is": "a saddle", "energy_eV": 0.9, "lengths_Å": {"Si81–F105": 1.85, "O85–H106": 1.14, "F105–H106": 1.22, "Si81–O85": 1.78}, "angles_deg": {"H106–F105–Si81": 77, "O85–Si81–F105": 72, "F105–H106–O85": 129, "Si81–O85–H106": 82}, "imaginary_wavenumber_per_cm": 650, "stiff_vibrations_per_cm": [2021], "bonded_neighbours_Å": {"Si81": "F101 1.59, F105 1.85, O78 1.62, O57 1.66, O85 1.78", "O85": "H106 1.14, Si61 1.65, Si81 1.78", "F105": "H106 1.22, Si81 1.85", "H106": "O85 1.14, F105 1.22"}, "bader_charges_e": {"Si81": 3.27, "O85": -1.55, "F105": -0.79, "H106": 0.7, "sum over the atoms from the gas": -0.09}, "gap_eV": {"r²SCAN+rVV10": 6.92, "HSE06-D3(BJ)": 8.11}, "dipole_e_Å": -1.1}, {"state": "the path's end", "is": "a minimum", "energy_eV": 0.03, "lengths_Å": {"Si81–F105": 1.58, "O85–H106": 0.96, "F105–H106": 2.09, "Si81–O85": 2.58}, "stiff_vibrations_per_cm": [3828], "bonded_neighbours_Å": {"Si81": "F105 1.58, F101 1.58, O57 1.61, O78 1.61", "O85": "H106 0.96, Si61 1.61", "F105": "Si81 1.58", "H106": "O85 0.96"}, "bader_charges_e": {"Si81": 3.27, "O85": -1.47, "F105": -0.83, "H106": 0.69, "sum over the atoms from the gas": -0.14}, "gap_eV": {"r²SCAN+rVV10": 7.04, "HSE06-D3(BJ)": 8.19}, "dipole_e_Å": -0.92}]}, "structures": {"about": "Positions in Å of the reacting groups and the atoms that hold them, with the vacuum along +z. The minima and saddles are r²SCAN+rVV10's. The slab is periodic in its plane, so two bonded atoms may be printed a cell apart.", "the path's start": "O57 5.36 11.06 11.72; Si61 7.46 13.99 11.82; O78 3.87 13.09 12.38; Si81 5.17 12.25 12.79; O85 6.47 13.22 12.86; F101 4.98 11.67 14.23; F105 5.52 15.14 14.59; H106 6.02 14.41 14.32", "the saddle": "O57 5.47 11.29 11.64; Si61 7.50 13.98 11.78; O78 3.81 13.05 12.42; Si81 5.07 12.21 12.97; O85 6.56 13.18 12.88; F101 4.80 11.00 13.96; F105 5.14 13.27 14.48; H106 6.15 13.59 13.87", "the path's end": "O57 5.42 11.04 11.83; Si61 7.59 14.05 11.74; O78 3.82 12.99 12.47; Si81 4.65 11.74 13.06; O85 6.61 13.39 12.84; F101 3.60 10.68 13.58; F105 5.43 11.99 14.41; H106 6.90 13.32 13.75"}, "run_times": ["search for the lowest product with the learned potential PET-MAD and D3(BJ) (106 atoms): 309 s on 16 vCPUs (AMD EPYC).", "search for the step's paths with the learned potential PET-MAD and D3(BJ) (106 atoms): 840 s on 16 vCPUs (AMD EPYC).", "starts for a second search with the learned potential PET-MAD and D3(BJ) (106 atoms): 386 s on 8 vCPUs (AMD EPYC).", "searches for saddles and their ends with a learned potential, and not DFT (106 atoms): 29 s on one shared H100.", "single points on a second search's paths with the learned potential PET-MAD and D3(BJ) (106 atoms): 45 s on 4 vCPUs (AMD EPYC).", "first guesses at the step's saddles with the learned potential PET-MAD and D3(BJ) (106 atoms): 264 s on 16 vCPUs (AMD EPYC).", "relaxations with a learned potential, and not DFT (106 atoms): 40 s on one shared H100.", "checks of the proposed structures with the learned potential PET-MAD and D3(BJ) (106 atoms): 26 s on 8 vCPUs (AMD EPYC).", "single points of a molecule or a capped cluster in HSE06-D3(BJ), ωB97M-V, r²SCAN+rVV10, in a triple-zeta basis, in PySCF, 5 runs (2 to 13 atoms): 10 to 85 s each on 8 vCPUs (AMD EPYC, Intel Xeon).", "CCSD(T) of a molecule or a capped cluster in a triple-zeta basis, with MP2 in a quadruple-zeta one, in PySCF, 2 runs (2 to 11 atoms): 10 to 99 s each on 8 vCPUs (AMD EPYC).", "CCSD(T) of a molecule or a capped cluster in a triple-zeta basis, with MP2 in a quadruple-zeta one, in PySCF, 3 runs (13 atoms): 163 to 250 s each on 16 vCPUs (AMD EPYC)."]}